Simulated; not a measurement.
{"formula": "TlCuZrTe2S", "space_group": "Cmcm", "property": "electric field gradients and quadrupole couplings", "method": {"name": "r²SCAN+rVV10", "program": "dft", "known_error": "In our tests on 74 crystals, 83 quadrupole couplings of various elements lay typically 10% from the measured ones, and within 25% four times in five, though small ones can be far off."}, "notes": ["The gradients are for atoms at rest. Vzz is the tensor's principal value of largest size. A coupling is the size of eQVzz/h, for the isotope's tabulated quadrupole moment Q (Stone, IAEA, INDC(NDS)-0833, 2021).", "Spin–orbit coupling is left out, which can move the gradients at and beside Tl and Te. In our tests it moved some heavy elements' by next to nothing, and Bi's in Bi₂Se₃ by over half.", "We haven't compared a gradient at Tl with measurement, so the known error doesn't cover it.", "The remaining notes are on the crystal's structure and ground state.", "r²SCAN+rVV10 puts Cu's and Ag's filled d levels too high, so such a compound's gap is typically 0.6 to 1.1 eV too narrow, and can close."], "caution": "Some of these results are doubtful; see the notes after them.", "structure": {"cell": {"a": 3.95, "b": 15.126, "c": 10.092}, "sites": [["Tl", "4c", 0, 0.2745, 0.25], ["Cu", "4c", 0, 0.5275, 0.25], ["Zr", "4a", 0, 0, 0], ["Te", "8f", 0, 0.3635, 0.5527], ["S", "4c", 0, 0.9474, 0.25]], "relaxed_in": "r²SCAN+rVV10", "starting_structure": "a calculated one from the Open Quantum Materials Database"}, "values": {"sites": {"Tl": {"Vzz_1e21_V_per_m2": -10.5, "asymmetry": 0.29}, "Cu": {"Vzz_1e21_V_per_m2": 3.02, "asymmetry": 0.81, "Vzz_axis": "along c", "isotope": "63Cu", "quadrupole_coupling_size_MHz": 16.1, "highest_NQR_line_MHz": 8.86}, "Zr": {"Vzz_1e21_V_per_m2": -2.77, "asymmetry": 0.51, "isotope": "91Zr", "quadrupole_coupling_size_MHz": 11.8, "highest_NQR_line_MHz": 3.38}, "Te": {"Vzz_1e21_V_per_m2": 10.0, "asymmetry": 0.08}, "S": {"Vzz_1e21_V_per_m2": 3.2, "asymmetry": 0.06, "isotope": "33S", "quadrupole_coupling_size_MHz": 5.37, "highest_NQR_line_MHz": 2.69}}}, "ground_state": {"method": "r²SCAN+rVV10", "program": "dft", "energy_above_hull_meV_per_atom": 5, "magnetic_order": "none"}, "notes_on_the_results": {"notes": ["By Löwdin's projections, Cu's d orbitals hold 9.75 electrons, and dxy + dx²−y² − (dxz + dyz)/2 − dz² is +0.04, with z along the axis of Vzz. These counts move charge from anions to cations, so they compare only between sites with like neighbours, and to about 0.03 electron. A positive imbalance makes Vzz more positive, but uneven p orbitals, which aren't counted, often outweigh it.", "At Tl, Zr, Te and S, a coarser mesh of k-points may change the gradient by up to a quarter, or by 0.04 × 10²¹ V/m² where it is small.", "Where the asymmetry is near 1, Vzz's sign and axis say little."]}, "run_times": {"this_property": ["r²SCAN+rVV10 single point with electric field gradients, 2 runs (12 atoms): 23 s (375 k-points) and 68 s (800 k-points) on 16 vCPUs (Intel Xeon).", "r²SCAN+rVV10 single point (12 atoms, 375 k-points): 14 s on 16 vCPUs (AMD EPYC).", "Together these used 28 vCPU-minutes."]}}